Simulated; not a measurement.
{"formula": "Pb2IrBr8", "space_group": "P-1", "property": "effective masses", "method": {"name": "r²SCAN+rVV10 without spin–orbit coupling or phonons, as the bare bands' conductivity masses, averaged over each edge's carriers at 300 K", "program": "The DFT code and BoltzTraP2 26.3.1", "known_error": "We have no test on magnets or on bands as narrow as its holes', whose masses depend strongly on the functional, and whose real carriers often hop as small polarons."}, "notes": ["A carrier's mass is the harmonic mean over directions.", "The distance to the next band is the least at one k-point, among the states within 0.1 eV of the edge.", "Spin–orbit coupling on its heavy atoms can change the masses markedly.", "The moments are held in their order, which a real crystal may have lost at 300 K. Another order, even of nearly the same energy, can halve or double a heavy mass.", "The remaining notes are on the crystal's structure and ground state.", "The ground state's two gaps alone don't show whether spin–orbit coupling has inverted the bands.", "Without spin–orbit coupling, the gap in r²SCAN+rVV10 of a compound of Pb, Bi or Po can be far wider than the real one, as it is in PbTe and Bi₂Te₃.", "r²SCAN+rVV10 can choose the wrong magnetic order, or give one to a crystal that really has none."], "caution": "Some of these results are doubtful; see the notes after them.", "values": {"electron_mass_mₑ": 2.6, "electron_masses_by_direction_mₑ": {"at 8° from b": 1.1, "at 11° from a": 6.2, "at 4° from the normal to the ab plane": 32}, "electron_mass_within_layers_mₑ": 2.0, "electron_density_of_states_mass_mₑ": 6.5, "effective_density_of_conduction_states_at_300_K_per_cm3": 4.1e+20, "distance_to_the_next_conduction_band_of_its_spin_eV": 1.9, "hole_mass_mₑ": 3.5, "hole_masses_by_direction_mₑ": {"at 17° from b": 2.1, "at 12° from a": 4.4, "at 21° from the normal to the ab plane": 6.3}, "hole_mass_within_layers_mₑ": 3.1, "hole_density_of_states_mass_mₑ": 6.2, "effective_density_of_valence_states_at_300_K_per_cm3": 3.9e+20, "distance_to_the_next_valence_band_of_its_spin_eV": 0.0}, "structure": {"cell": {"a": 6.893, "b": 7.39, "c": 7.748, "alpha": 86.61, "beta": 64.8, "gamma": 87.96}, "sites": [["Pb", "2i", 0.2113, 0.5384, 0.7386], ["Ir", "1a", 0, 0, 0], ["Br", "2i", 0.18, 0.9267, 0.6549], ["Br", "2i", 0.182, 0.7456, 0.0949], ["Br", "2i", 0.2986, 0.2028, 0.9486], ["Br", "2i", 0.3381, 0.4074, 0.3669]], "relaxed_in": "r²SCAN+rVV10", "starting_structure": "a calculated one from the Alexandria database"}, "ground_state": {"method": "r²SCAN+rVV10", "program": "dft", "energy_above_hull_meV_per_atom": 61, "magnetic_order": "antiferromagnetic"}, "notes_on_the_results": {"notes": ["The gap of these bands, 0.11 eV, is well under HSE06's, 0.67, so their edges may be other states than the real ones, or have other shapes.", "The magnetic cell is twice as large as the crystal's primitive cell. That folds the bands, so the next band can be the same one, brought from another wavevector.", "The remaining notes are on the crystal's structure and ground state.", "The crystal's relaxation began in space group C2/m with 11 atoms in the primitive cell, and didn't keep that symmetry.", "Spin–orbit coupling takes the ground state's largest spin moment from 0.26 to 0.03 μB."]}, "run_times": {"this_property": ["r²SCAN+rVV10 single point with band energies, 7 runs (22 atoms, 144 k-points, spin-polarised): from 63 s (bands at 14 k-points) to 5.4 min (bands at 320 k-points) on 16 vCPUs, summing to 21 min.", "BoltzTraP2, band interpolation and Boltzmann transport (22 atoms, 14 bands, 579 irreducible k-points): 27 s on 4 vCPUs (AMD EPYC).", "Together these used 5.5 vCPU-hours."]}}